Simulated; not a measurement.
{"formula": "YAl3", "space_group": "R-3m", "property": "surface energy and work function", "of": {"face": "(1 0 -1 1)", "terminations": ["Y, with Al at 0.26 Å beneath it as cut", "YAl, with Y at 1.13 Å beneath it as cut"]}, "method": {"name": "r²SCAN on a slab", "program": "dft", "known_error": "In our r²SCAN tests, work functions were 0.2 eV too low on average and up to 0.7 (37 faces of 16 crystals), and five elements' mean surface energies within 21% of measurement; compounds' are untested."}, "notes": ["The surface stress is rough: in our test on one face of a metal, it went from 0.8 to 1.9 N/m with the mesh and the thickness.", "The cut breaks 26.8 Y–Al (3.02 to 3.11 Å) and 8.9 Al–Al (2.86 to 3.10 Å) bonds per nm², for the two new faces together.", "The slab's two sides differ, so its energy and stress are their means, and any pair of numbers is in the order of the terminations.", "The slab is bare and stoichiometric. A learned potential (PET-OMat) chose its cut and starting positions, from which r²SCAN relaxed it, with its middle held. A reconstruction may have been missed, and no other thickness was tried.", "The remaining notes are on the crystal's structure and ground state.", "A real form can lie above another if it is made at high pressure or temperature. DFT can also misrank two forms, as r²SCAN puts rutile above anatase, and hcp Co above bcc."], "caution": "The crystal's structure or ground state is in some doubt; see the notes after the results.", "structure": {"cell": {"a": 6.199, "c": 20.994}, "sites": [["Y", "3a", 0, 0, 0], ["Y", "6c", 0, 0, 0.2173], ["Al", "9e", 0.5, 0, 0], ["Al", "18h", 0.1448, 0.8552, 0.5566]], "relaxed_in": "r²SCAN", "starting_structure": "a calculated one from the Materials Project", "slab": {"atoms": 24, "thickness_A": 10.4, "surface_cell": {"a": 6.2, "b": 7.86, "gamma": 113.2}}}, "values": {"mean_surface_energy_J_per_m2": 1.28, "work_function_eV": [3.66, 3.24], "mean_tensile_surface_stress_averaged_over_directions_N_per_m": 0.9, "outer_atoms_move_out_from_slab_middle_A": [{"Y": -0.02}, {"Al": -0.29, "Y": -0.09}]}, "ground_state": {"method": "r²SCAN", "program": "dft", "energy_above_hull_meV_per_atom": 8, "magnetic_order": "none"}, "notes_on_the_results": {"notes": ["Another cut of this face gives 1.26 J/m².", "The remaining notes are on the crystal's structure and ground state.", "The crystal lies 8 meV per atom above another structure of this formula, one from the Materials Project in space group P6_3/mmc."]}, "run_times": {"this_property": ["The learned potential PET-OMat, first guess at the structure, which DFT may not use (12 atoms): 8 s on 4 vCPUs (Intel Xeon).", "The learned potential PET-OMat, screening and relaxations of candidate slabs, 3 runs (at most 112 atoms): from 72 s (1 face) to 3.4 min (12 faces) on 16 vCPUs (AMD EPYC), summing to 6.0 min.", "r²SCAN relaxation in a fixed cell (24 atoms, 36 k-points, cell with vacuum, 5 steps): 34 s on 4 vCPUs (AMD EPYC).", "r²SCAN relaxation in a fixed cell, 3 runs (cell with vacuum): from 32 s (24 atoms, 36 k-points, 4 steps) to 55 s (48 atoms, 18 k-points, 6 steps) on 16 vCPUs, summing to 2.1 min.", "r²SCAN single point, 6 runs: from 32 s (24 atoms, 81 k-points, cell with vacuum) to 3.7 min (24 atoms, 468 k-points) on 4 vCPUs (Intel Xeon 6975P-C), summing to 11 min.", "r²SCAN single point, 2 runs: 30 s (24 atoms, 81 k-points, cell with vacuum) and 38 s (12 atoms, 1,053 k-points) on 16 vCPUs (Intel Xeon).", "Together these used 3.2 vCPU-hours.", "These runs were for 4 cuts of its faces together."]}}